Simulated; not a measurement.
{"series": "AlN with 6 B on cation sites and 6 X on cation sites, in a cell of 48 formula units, stress-free", "what_changes": "the element X", "about": "These values are gathered from the members' own records, and the series may have further members that aren't given here. A pair of members is compared in the methods that have both. The methods disagree on it if two put it in opposite orders, each by more than any stated margin, and it's otherwise too close to tell if one is within that margin. Signs are counted likewise. A percentage is null where the mean size is within the margin. Agreement between methods doesn't show that they're right.", "quantities": [{"quantity": "the wurtzite phase's gap, in eV", "methods_and_checks": ["DFT, from structures that the learned potential PET-MAD proposed. Each semilocal functional has its own relaxations, and any other method is a single point on those of r²SCAN+rVV10. The gap counts a defect's level. The nearest checks against measurements follow. The HSE06 gap, against AlScN, AlBN, AlYN and ZnMgO films: 12% off on 13 values (mark 10%); the changes are 39% off; 7 of 8 go the right way. This missed our marks."], "agreement": {"margin": 0.03, "all methods": {"on_each_pair's_order": {"agree": 2, "disagree": 1}}, "r²SCAN against r²SCAN+rVV10": {"on_each_pair's_order": {"agree": 3, "disagree": 0}, "mean_difference": -0.03, "mean_absolute_difference_as_percent_of_the_mean_size": 1.0}, "PBEsol against r²SCAN+rVV10": {"on_each_pair's_order": {"agree": 3, "disagree": 0}, "mean_difference": -0.463, "mean_absolute_difference_as_percent_of_the_mean_size": 15.6}, "LDA against r²SCAN+rVV10": {"on_each_pair's_order": {"agree": 2, "disagree": 1}, "mean_difference": -0.437, "mean_absolute_difference_as_percent_of_the_mean_size": 14.7}, "HSE06 against r²SCAN+rVV10": {"on_each_pair's_order": {"agree": 3, "disagree": 0}, "mean_difference": 0.737, "mean_absolute_difference_as_percent_of_the_mean_size": 24.8}}}, {"quantity": "the barrier to uniform reversal by the layered hexagonal structure, in meV per formula unit"}, {"quantity": "the barrier on the lowest free path found, in meV per formula unit"}, {"quantity": "the polarisation that reverses by the layered hexagonal structure, in μC/cm²", "methods_and_checks": ["DFT, from structures that the learned potential PET-MAD proposed. Each semilocal functional has its own relaxations, and any other method is a single point on those of r²SCAN+rVV10. The nearest checks against measurements follow, for r²SCAN+rVV10. The polarisation, against the remanent one of AlScN, AlBN, AlYN, AlGdN, GaScN and ZnMgO films: 7% off on 15 values (mark 10%); the changes are 37% off; 6 of 6 go the right way. This met our marks."], "agreement": {"margin": 0.3, "all methods": {"on_each_pair's_order": {"agree": 2, "disagree": 0, "too_close_to_tell": 1}}, "r²SCAN against r²SCAN+rVV10": {"on_each_pair's_order": {"agree": 3, "disagree": 0}, "mean_difference": -0.433, "mean_absolute_difference_as_percent_of_the_mean_size": 0.3}, "PBEsol against r²SCAN+rVV10": {"on_each_pair's_order": {"agree": 3, "disagree": 0}, "mean_difference": -1.0, "mean_absolute_difference_as_percent_of_the_mean_size": 0.8}, "LDA against r²SCAN+rVV10": {"on_each_pair's_order": {"agree": 2, "disagree": 0, "too_close_to_tell": 1}, "mean_difference": 0.867, "mean_absolute_difference_as_percent_of_the_mean_size": 0.7}}}]}